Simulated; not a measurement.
{"formula": "Np3Te4", "space_group": "I-43d", "property": "relaxed structure and formation energy", "method": {"name": "r²SCAN+rVV10", "program": "dft", "known_error": "On compounds of Pa to Cm in our tests, with or without rVV10, it missed over 50 measured formation enthalpies by 0.07 to 0.08 eV per atom and 147 volumes by 2.2% on average. Its competing phases and elements may have used any of our builds."}, "notes": ["A learned potential took the relaxation's first steps, and DFT finished it. No distortion of lower symmetry was looked for, except any that an order of spins or orbitals brings, so the crystal may be unstable against one.", "In our tests the cohesive energies of Th to Cm missed by up to 1 eV per atom.", "The states at the Fermi level are averaged over about 0.1 eV.", "The formation energy is relative to α-Np and trigonal Te.", "Our list of phases has no other structure of this formula, so none was compared.", "A partly filled 5f shell has several states in r²SCAN, and a calculation can end in one that is up to 0.1 eV per atom above the lowest, with another gap and another ranking of the magnetic orders. In our tests, r²SCAN's volumes for metals with moments on uranium, plutonium or americium ran from 6% too small to 15% too large.", "The moments on neptunium are the spins alone, without the orbital moment, which opposes the spin and is usually as large or larger. The real moments on neptunium, and their order, may be quite different, and in many such metals they vanish.", "Neptunium has no stable isotope, so this crystal is radioactive.", "DFT can miss strong correlation in the 5f bands of neptunium, so the real states at the Fermi level may be quite different.", "r²SCAN+rVV10 can give a metal moments that are too large, or that the real one lacks, and can choose the wrong order."], "values": {"formation_energy_eV_per_atom": -1.349, "energy_above_hull_meV_per_atom": 0, "cohesive_energy_eV_per_atom": 4.89, "band_gap_eV": 0.0, "states_at_fermi_level_per_eV_per_atom": 0.56, "unenhanced_sommerfeld_coefficient_mJ_per_K2_per_mol_of_atoms": 1.32, "density_g_per_cm3": 9.63, "volume_Å3_per_atom": 30.1, "magnetic_order": "ferromagnetic", "kind_of_order_is_decided_in_this_method": true, "net_moment_μB_per_formula_unit": 13.0, "formation_energy_with_spin_orbit_eV_per_atom": -1.244, "band_gap_with_spin_orbit_eV": 0.0, "states_at_fermi_level_with_spin_orbit_per_eV_per_atom": 0.57, "dimensions_of_bonding": 3, "is_polar": false, "nearest_neighbours_Å": {"Np–Te": 3.18}, "neighbours": {"Np": "8 Te (4 at 3.18 and 4 at 3.36 Å)", "Te": "6 Np (3 at 3.18 and 3 at 3.36 Å)"}, "lowest_mixture_of_other_formulas": [{"formula": "Np2Te3", "space_group": "Pnma", "share_of_atoms": 0.714, "formation_energy_eV_per_atom": -1.386, "structure_is_by_analogy": true}, {"formula": "NpTe", "space_group": "Fm-3m", "share_of_atoms": 0.286, "formation_energy_eV_per_atom": -1.251, "structure_is_from": "the Materials Project"}], "energy_above_that_mixture_meV_per_atom": -2}, "measured": ["Measured at an unlisted temperature: a = 9.405 Å (Mitchell and Lam, Journal of Nuclear Materials 39, 219, 1971; COD 1538881). The relaxed volume is 1.3% larger. In the measured cell, the relaxed fractional coordinates put every atom within 0.14 Å of its measured place.", "Measured: volume 29.71 Å³/atom (diffraction)."], "structure": {"cell": {"a": 9.446}, "sites": [["Np", "12a", 0.375, 0, 0.25], ["Te", "16c", 0.0749, 0.0749, 0.0749]], "relaxed_in": "r²SCAN+rVV10", "before_relaxation": {"source": "a measured one from the Crystallography Open Database", "space_group": "I-43d", "cell": {"a": 9.405}, "sites": [["Np", "12a", 0.375, 0, 0.25], ["Te", "16c", 0.083, 0.083, 0.083]]}}, "notes_on_the_results": {"notes": ["The values with spin–orbit coupling rest on a further run, with no atom moved and the spins started along c. All the others leave it out. With Pa to Cm we haven't tested the coupling's effect on the formation energy against measurement, and it can differ much between functionals and between programs. The coupling's change in the states at the Fermi level is only rough, above all near a band's edge, since its tetrahedra aren't corrected for the bands' curvature.", "The hull is built from a list of measured and predicted phases of these elements, in the same method. Most of those were relaxed by a learned potential and then loosely by DFT, which in a few left the potential's cell as it was. Where a further search of such a phase's structure and magnetic order ended lower and lowers the hull, that result counts.", "Through its 8 Te, Np shares faces with 8 Np, edges with 4 Np, and corners with 8 Np.", "The relaxed crystal is itself among the listed phases, one from the Materials Project, and the Materials Project or the COD lists a sample in its space group.", "A distortion to a lower symmetry strains the crystal by up to 0.3% and shifts atoms by up to 0.03 Å, which is averaged out in the structure that is given. Before that averaging, Np has 8 Te at 3.18 to 3.39 Å."]}, "run_times": {"relaxation_and_ground_state": ["r²SCAN+rVV10 single point, 7 runs (14 atoms, spin-polarised): from 61 s to 4.2 min (both of those: 3×3×3 k-mesh, light settings) on 4 vCPUs (AMD EPYC), summing to 19 min.", "r²SCAN+rVV10 single point, 20 runs (spin-polarised): from 40 s (14 atoms, 5×5×5 k-mesh, light settings) to 55 min (28 atoms, 54 k-points, light settings) on 16 vCPUs (AMD EPYC), summing to 2.3 h.", "r²SCAN+rVV10 single point, 4 runs (spin-polarised): from 19 min (14 atoms, 6×6×6 k-mesh) to 44 min (28 atoms, 64 k-points, light settings) on 32 vCPUs (AMD EPYC), summing to 1.9 h.", "r²SCAN+rVV10 relaxation, 2 runs (14 atoms, 5×5×5 k-mesh, spin-polarised): 5.6 min (5 steps) and 44 min (10 steps) on 16 vCPUs (AMD EPYC).", "r²SCAN+rVV10 relaxation, 6 runs (14 atoms, spin-polarised): from 10 min (6×6×6 k-mesh, 2 steps) to 64 min (5×5×5 k-mesh, 7 steps) on 32 vCPUs (AMD EPYC), summing to 4.2 h.", "r²SCAN+rVV10 single point, with its SCF unconverged, 4 runs (spin-polarised): from 13 min (14 atoms, 6×6×6 k-mesh) to 21 min (28 atoms, 64 k-points, light settings) on 16 vCPUs (AMD EPYC), summing to 64 min.", "r²SCAN+rVV10 relaxation, with its SCF unconverged, 7 runs (14 atoms, spin-polarised): from 5.0 min (5×5×5 k-mesh) to 15 min (6×6×6 k-mesh) on 16 vCPUs (AMD EPYC), summing to 69 min.", "r²SCAN+rVV10 single point with band energies, 2 runs (14 atoms, 6×6×6 k-mesh, spin-polarised): 16 min (bands at 65 k-points) and 18 min (bands at 3 k-points) on 16 vCPUs (AMD EPYC).", "r²SCAN+rVV10 single point with density of states (14 atoms, 54 k-points, 432-point k-mesh for the density of states, spin-polarised): 6.6 min on 16 vCPUs (AMD EPYC).", "r²SCAN+rVV10+SOC single point with density of states, with its SCF unconverged (14 atoms, 54 k-points, 432-point k-mesh for the density of states): 25 min on 16 vCPUs (AMD EPYC).", "r²SCAN+rVV10+SOC single point with density of states (14 atoms, 54 k-points, 432-point k-mesh for the density of states): 2.6 h on 32 vCPUs (AMD EPYC).", "Together these used 381 vCPU-hours."]}}